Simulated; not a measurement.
{"formula": "ZrGeTe3Se", "space_group": "Cmc2_1", "property": "relaxed structure and formation energy", "method": {"name": "r²SCAN+rVV10", "program": "dft", "known_error": "On layered crystals in our tests, it missed measured formation enthalpies by 0.08 eV per atom and volumes by 1.9% on average. Its competing phases and elements may have used any of our builds. Put on one zero, their energies agreed within 0.13 meV per atom in nine of ten, but about one magnetic run in fifty ended in another state."}, "notes": ["A learned potential took the relaxation's first steps, and DFT finished it. No distortion of lower symmetry was looked for, except any that an order of spins or orbitals brings, so the crystal may be unstable against one.", "The values with spin–orbit coupling rest on a further run, with no atom moved. All the others leave it out.", "The hull is built from a list of measured and predicted phases of these elements, in the same method. Most of those were relaxed by a learned potential and then loosely by DFT, which in a few left the potential's cell as it was.", "In our tests the cohesive energies of 22 transition metals missed by 0.4 eV per atom on average, and a compound carries its elements' errors in proportion.", "A label such as Te1 counts that element's sites, in the structure's order.", "Our list of phases has no other structure of this formula, so none was compared."], "caution": "Some of these results are doubtful; see the notes after them.", "values": {"formation_energy_eV_per_atom": -0.666, "energy_above_hull_meV_per_atom": 39, "cohesive_energy_eV_per_atom": 4.04, "band_gap_eV": 0.35, "gap_is_direct": false, "least_direct_gap_eV": 0.41, "density_g_per_cm3": 6.15, "volume_Å3_per_atom": 28.15, "magnetic_order": "none", "formation_energy_with_spin_orbit_eV_per_atom": -0.66, "band_gap_with_spin_orbit_eV": 0.27, "least_direct_gap_with_spin_orbit_eV": 0.34, "dimensions_of_bonding": 2, "is_polar": true, "nearest_neighbours_Å": {"Ge–Se": 2.53, "Ge–Te": 2.69, "Te–Te": 2.74, "Zr–Se": 2.88}, "neighbours": {"Zr": "1 Se at 2.88 Å, 1 Ge at 2.88 Å and 6 Te (2 at 2.95, 2 at 2.97 and 2 at 2.99 Å)", "Ge": "2 Se at 2.53 Å, 3 Te (1 at 2.69 and 2 at 3.38 Å) and 1 Zr at 2.88 Å [2 more Te at 3.56 Å]", "Te1": "1 Ge at 2.69 Å and 2 Zr at 2.95 Å", "Te2": "1 Te at 2.74 Å, 2 Zr at 2.99 Å and 2 Ge at 3.38 Å", "Te3": "1 Te at 2.74 Å and 2 Zr at 2.97 Å", "Se": "2 Ge at 2.53 Å (102° apart) and 1 Zr at 2.88 Å"}, "shortest_distances_of_other_pairs_Å": {"Zr–Zr": 3.93, "Ge–Ge": 3.93}, "lowest_mixture_of_other_formulas": [{"formula": "ZrGeTe4", "space_group": "Cmc2_1", "share_of_atoms": 0.5, "formation_energy_eV_per_atom": -0.602, "structure_is_from": "the Materials Project"}, {"formula": "ZrSe2", "space_group": "P-3m1", "share_of_atoms": 0.25, "formation_energy_eV_per_atom": -1.57, "structure_is_from": "the Materials Project"}, {"formula": "GeTe", "space_group": "R-3m", "share_of_atoms": 0.167, "formation_energy_eV_per_atom": -0.069, "structure_is_from": "Alexandria"}, {"formula": "Te", "share_of_atoms": 0.083}], "energy_above_that_mixture_meV_per_atom": 39}, "structure": {"cell": {"a": 3.932, "b": 15.661, "c": 10.97}, "sites": [["Zr", "4a", 0, 0.1539, 0], ["Ge", "4a", 0, 0.2729, 0.2005], ["Te", "4a", 0, 0.2144, 0.4307], ["Te", "4a", 0, 0.4028, 0.6883], ["Te", "4a", 0, 0.4863, 0.4692], ["Se", "4a", 0, 0.129, 0.7401]], "relaxed_in": "r²SCAN+rVV10", "before_relaxation": {"source": "a calculated one from the Open Quantum Materials Database", "space_group": "Cmc2_1", "cell": {"a": 3.951, "b": 16.317, "c": 10.996}, "sites": [["Zr", "4a", 0, 0.1564, 0], ["Ge", "4a", 0, 0.2733, 0.1983], ["Te", "4a", 0, 0.2161, 0.4313], ["Te", "4a", 0, 0.397, 0.6909], ["Te", "4a", 0, 0.4788, 0.4699], ["Se", "4a", 0, 0.1307, 0.7397]]}}, "notes_on_the_results": {"notes": ["With a gap as narrow as this crystal's, r²SCAN+rVV10 can put the wrong valley lowest, as it does in Ge.", "Through its 6 Te and 1 Se, Zr shares faces with 2 Zr, edges with 3 Ge, and corners with 2 Ge. Through its 3 Te and 2 Se, Ge shares edges with 3 Zr and 2 Ge, and corners with 2 Zr.", "The strongest bonds, judged by their lengths, form layers, and the shortest contact between those is Te–Te at 3.54 Å.", "The formation energy is relative to ω-Zr (lower in r²SCAN+rVV10 than its usual form), diamond Ge, trigonal Te and trigonal Se.", "No moments survive from a start with parallel spins.", "The band gap is indirect, from the zone-boundary point k = (0, 1, 0) to the zone-boundary point k = (0, 0, 0.5). The least direct gap lies at the zone-boundary point k = (0, 1, 0). Here k is in the reciprocal axes of the conventional cell.", "Spin–orbit coupling changes the gap by at most a third, and on average narrows the direct gaps by under a third of the least one, so the bands are taken not to be inverted by it.", "In r²SCAN+rVV10, a gap as narrow as this crystal's is often half the real one, or less."]}, "run_times": {"relaxation_and_ground_state": ["The learned potential PET-MAD, first guess at the structure, which DFT may not use (12 atoms): 11 s on 4 vCPUs (AMD EPYC).", "r²SCAN+rVV10 single point, 3 runs (12 atoms): from 13 s (40 k-points) to 40 s (160 k-points) on 4 vCPUs (AMD EPYC), summing to 78 s.", "r²SCAN+rVV10 relaxation, 2 runs (12 atoms): 11 s (120 k-points, 2 steps) and 25 s (81 k-points, 10 steps) on 16 vCPUs (AMD EPYC).", "r²SCAN+rVV10 single point with band energies (12 atoms, 80 k-points, bands at 99 k-points): 18 s on 16 vCPUs (AMD EPYC).", "r²SCAN+rVV10 single point with band energies (12 atoms, 80 k-points, bands at 8 k-points): 23 s on 4 vCPUs (AMD EPYC).", "r²SCAN+rVV10+SOC single point with band energies, 2 runs (12 atoms, 40 k-points): 19 s (bands at 9 k-points) and 33 s (with a search for the band edges over many further k-points) on 16 vCPUs (AMD EPYC).", "Together these used 36 vCPU-minutes."]}}